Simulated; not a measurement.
{"formula": "Pd2AuBi", "space_group": "Fm-3m", "property": "plasma frequency and Fermi velocity", "method": {"name": "r²SCAN", "program": "The DFT code and BoltzTraP2 26.3.1", "known_error": "In our tests on 28 metals, its plasma frequencies missed the measured ones by 13% in the median and were mostly too high, most of all in the magnets Fe and FeSn, at 1.7 and 2.6 times the measured."}, "notes": ["BoltzTraP2 interpolated the bands from 104 irreducible k-points. The sums over the Fermi surface are at 300 K, without spin–orbit coupling. The plasma frequency is Drude's, unscreened. All electrons are taken to have one mean free path λ, which isn't calculated. Correlations that make electrons heavier are left out."], "structure": {"cell": {"a": 6.631}, "sites": [["Pd", "8c", 0.25, 0.25, 0.25], ["Au", "4a", 0, 0, 0], ["Bi", "4b", 0.5, 0.5, 0.5]], "relaxed_in": "r²SCAN", "starting_structure": "a calculated one from the Materials Project"}, "values": {"plasma_frequency_eV": 6.16, "rms_fermi_velocity_1e5_m_per_s": 8.92, "resistivity_times_mean_free_path_1e-16_ohm_m2": 11.7}, "ground_state": {"method": "r²SCAN", "program": "dft", "energy_above_hull_meV_per_atom": 25, "magnetic_order": "none"}, "notes_on_the_results": {"notes": ["On their own k-mesh, these sums have 0.33 states per eV and atom at the Fermi level."]}, "run_times": {"this_property": ["r²SCAN single point with band energies, 3 runs (4 atoms, 9×9×9 k-mesh): from 5 s (bands at 45 k-points) to 10 s (bands at 320 k-points) on 4 vCPUs (AMD EPYC), summing to 22 s.", "BoltzTraP2, band interpolation and Boltzmann transport, 2 runs (4 atoms, 2 bands): 6 s (45 irreducible k-points) and 6 s (104 irreducible k-points) on 4 vCPUs (AMD EPYC).", "Together these used 2.3 vCPU-minutes."]}}